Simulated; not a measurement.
{"formula": "Zn2CoCl6", "space_group": "C2/c", "property": "magnetic ground state among collinear orders", "method": {"name": "r²SCAN+U+rVV10 (U = 2.3 eV on Co)", "program": "dft", "known_error": "On oxides and halides with a U in our tests, it told rightly whether a magnet has a net moment or is an antiferromagnet in 158 of 184, missed measured ordered moments by 0.3 μB on average, and gave an order to 10 of 11 that really have none. Its competing phases and elements may have used any of our builds. Put on one zero, their energies agreed within 0.13 meV per atom in nine of ten, but about one magnetic run in fifty ended in another state."}, "notes": ["The moments are spins alone, and a site's is that within a sphere whose radius is about 0.4 of its atom's shortest bond.", "A label such as Cl1 counts that element's sites, in the structure's order.", "In our tests on five chlorides and bromides, the gap in r²SCAN with a U was up to 1.5 eV too narrow."], "caution": "Some of these results are doubtful; see the notes after them.", "values": {"magnetic_order": "antiferromagnetic", "kind_of_order_is_decided_in_this_method": true, "net_moment_μB_per_formula_unit": 0.0, "site_moments_μB": {"Co": [2.6, -2.6], "Cl1": [0.04, -0.04], "Cl2": [0.04, -0.04]}, "list_of_orders": [{"order": "the ground state's order (spins opposed in all of the Co–Co pairs at 5.38 Å and all at 6.16 Å)", "energy_meV_per_magnetic_atom": -1.0}, {"order": "spins opposed in half of the Co–Co pairs at 5.38 Å and all at 6.16 Å", "energy_meV_per_magnetic_atom": -0.8}, {"order": "spins opposed in none of the Co–Co pairs at 5.38 Å and all at 6.16 Å", "energy_meV_per_magnetic_atom": -0.7}, {"order": "spins opposed in all of the Co–Co pairs at 5.38 Å and half at 6.16 Å", "energy_meV_per_magnetic_atom": -0.7}, {"order": "parallel spins", "energy_meV_per_magnetic_atom": 0}]}, "structure": {"cell": {"a": 12.851, "b": 12.411, "c": 6.042, "beta": 113.61}, "sites": [["Zn", "8f", 0.1992, 0.0846, 0.335], ["Co", "4e", 0, 0.3208, 0.25], ["Cl", "8f", 0.1134, 0.4125, 0.5907], ["Cl", "8f", 0.1195, 0.233, 0.1143], ["Cl", "8f", 0.1397, 0.0764, 0.6393]], "relaxed_in": "r²SCAN+U+rVV10 (U = 2.3 eV on Co)", "starting_structure": "a calculated one from the Alexandria database"}, "ground_state": {"method": "r²SCAN+U+rVV10", "program": "dft", "energy_above_hull_meV_per_atom": 39}, "notes_on_the_results": {"notes": ["By their coarse meshes of k-points, the list's energies can be several meV off.", "The crystal's relaxation moved far from the starting structure.", "Spins are opposed in all of the Co–Co pairs at 5.38 Å and in none at 6.04 Å. The spins form alternating (110) layers, 3.1 to 5.5 Å apart.", "This is the lowest state found from 15 collinear starts. The list's distances and energies, per Co, are from rougher runs with fewer k-points, on the structure relaxed from parallel spins. With the full k-points, and relaxed only where that promised a gain, this state lies 1.0 meV per Co below parallel spins. Relaxing this order promised next to no gain, so its structure is the one to which the parallel start relaxed. The list leaves out further states, from −0.5 up.", "The electrons with a U may settle in several states, and this is the lowest that a search found in this cell."]}}